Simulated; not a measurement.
{"formula": "CrTa2Se6", "space_group": "C2/m", "property": "plasma frequency and Fermi velocity", "method": {"name": "r²SCAN+rVV10", "program": "The DFT code and BoltzTraP2 26.3.1", "known_error": "In our tests on 28 metals, its plasma frequencies missed the measured ones by 13% in the median and were mostly too high, most of all in the magnets Fe and FeSn, at 1.7 and 2.6 times the measured."}, "notes": ["BoltzTraP2 interpolated the bands from 2118 irreducible k-points. The sums over the Fermi surface are at 300 K, without spin–orbit coupling. The plasma frequency is Drude's, unscreened. All electrons are taken to have one mean free path λ, which isn't calculated. Correlations that make electrons heavier are left out.", "These are the figures of the magnetic order that is given, and can change much with that order.", "The remaining notes are on the crystal's structure and ground state.", "Without a U, r²SCAN+rVV10 can turn an insulating sulfide or selenide with moments into a metal, as r²SCAN did GaV₄S₈ in our tests, though most such metals had no gap in HSE06 either.", "r²SCAN+rVV10 can give a metal moments that are too large, or that the real one lacks, and can choose the wrong order."], "caution": "The crystal's structure or ground state is in some doubt; see the notes after the results.", "values": {"plasma_frequency_eV": 2.89, "rms_fermi_velocity_1e5_m_per_s": 5.32, "resistivity_times_mean_free_path_1e-16_ohm_m2": 32.1, "lowest_plasma_frequency_eV": 0.85, "highest_plasma_frequency_eV": 4.25, "resistivity_times_mean_free_path_along_best_axis_1e-16_ohm_m2": 15.2, "resistivity_times_mean_free_path_along_worst_axis_1e-16_ohm_m2": 330, "spin_polarisation_of_current_percent": -38}, "structure": {"cell": {"a": 16.171, "b": 3.521, "c": 7.575, "beta": 108.74}, "sites": [["Cr", "2a", 0, 0, 0], ["Ta", "4i", 0.341, 0, 0.6736], ["Se", "4i", 0.1646, 0, 0.082], ["Se", "4i", 0.1677, 0, 0.5831], ["Se", "4i", 0.4962, 0, 0.2376]], "relaxed_in": "r²SCAN+rVV10", "starting_structure": "a calculated one from the Alexandria database"}, "ground_state": {"method": "r²SCAN+rVV10", "program": "dft", "energy_above_hull_meV_per_atom": 10, "magnetic_order": "ferromagnetic", "kind_of_order_is_decided_in_this_method": false}, "notes_on_the_results": {"notes": ["The plasma frequency is 4.25 eV along b, 2.49 at 24° from [101] and 0.85 at 17° from [10−1], with a root mean square of 2.89.", "The resistivity times λ is 15.2 × 10⁻¹⁶ Ω m² along b, 40.4 at 25° from [101] and 330 at 17° from [10−1], with a harmonic mean of 32.1.", "The mean plasma frequency is 1.61 eV for the majority spin and 2.40 eV for the minority spin, which add in squares. In these sums the two spins have 0.07 and 0.19 states per eV and atom, with root-mean-square velocities of 5.88 and 5.11 × 10⁵ m/s. With one relaxation time, the current's spin polarisation is 38%, in favour of the minority spin.", "The remaining notes are on the crystal's structure and ground state.", "The magnetic order is undecided, since the lowest states are too close to rank with confidence."]}, "run_times": {"this_property": ["r²SCAN+rVV10 single point with band energies, 9 runs (9 atoms, 640 k-points, spin-polarised): from 36 s (bands at 112 k-points) to 74 s (bands at 770 k-points) on 16 vCPUs (AMD EPYC), summing to 7.6 min.", "BoltzTraP2, band interpolation and Boltzmann transport, 4 runs (9 atoms): from 4 s (7 bands, 112 irreducible k-points) to 28 s (8 bands, 2,118 irreducible k-points) on 4 vCPUs (AMD EPYC), summing to 44 s.", "Together these used 2.1 vCPU-hours."]}}